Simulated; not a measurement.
{"formula": "C10H10Br2Cu2N2", "space_group": "P-1", "property": "orbital make-up of the electronic states", "method": {"name": "r²SCAN+rVV10, with Löwdin's projections of the states", "program": "our DFT code", "known_error": "In our tests on 61 crystals, our DFT code and VASP agreed within 0.05 eV on a centre and 1 point on a share nine times in ten, but another choice of orbitals often changes a share by 10 to 60% of itself, and typically moves a centre by 0.1 eV, or by 0.3 for an early metal's d and 0.7 for a metal's p."}, "notes": ["Our DFT code projects the states on free atoms' orbitals, made orthogonal by Löwdin's method, and our own script averages over energy, so counts and shares are approximate.", "A shell's centre is the mean energy of the middle 80% of its filled states, over all its element's atoms, and its marks are the means around their 10% and 90% points. Its count includes its share of the bonds, so a formally empty shell has one too.", "What a shell has below the lowest energy that is counted, as in the 2s bands of N, O and F, is left out, so its count can be short.", "Energies are from the valence-band top, and states are counted down to −12 eV. A shell may have gaps between its marks, so its centre is a mean and needn't be a level. Weight in a distant band can pull a mark far out, and the centre too.", "The shares of the highest filled and the lowest empty state are means over any states that are degenerate with them. Those within 0.3 eV can differ, since a flatter band nearby can outweigh that state.", "The rest of the states lies in shells that aren't named, such as most elements' outer s, or in no orbital, as between the atoms. Most metals' empty p shells aren't projected on, so their neighbours' counts and shares take in part of that weight.", "These states are calculated without spin–orbit coupling, which would split Br 4p.", "The remaining notes are on the crystal's structure and ground state.", "r²SCAN binds monovalent Cu in halides too weakly against divalent Cu and the metal, by 0.3 to 0.5 eV for each Cu atom in our tests against measurement. So it makes the real CuCl, CuBr and CuI unstable, and halides with less Cu too stable.", "r²SCAN+rVV10 puts Cu's and Ag's filled d levels too high, so such a compound's gap is typically 0.6 to 1.1 eV too narrow, and can close."], "values": {"filled_shells": {"N 2p": {"electrons_per_atom": 3.3, "centre_eV": -6.06, "lower_mark_eV": -9.6, "upper_mark_eV": -2.9}, "H 1s": {"electrons_per_atom": 0.6, "centre_eV": -6.42, "lower_mark_eV": -9.4, "upper_mark_eV": -4.6}, "Cu 3d": {"electrons_per_atom": 9.8, "centre_eV": -1.22, "lower_mark_eV": -3.1, "upper_mark_eV": -0.4}, "C 2p": {"electrons_per_atom": 2.6, "centre_eV": -6.09, "lower_mark_eV": -9.6, "upper_mark_eV": -2.6}, "Br 4p": {"electrons_per_atom": 5.6, "centre_eV": -3.21, "lower_mark_eV": -4.8, "upper_mark_eV": -0.7}}, "shares_within_0.3_eV_of_the_valence_band_top_percent": {"Cu 3d": 69, "Br 4p": 20, "N 2p": 5, "C 2p": 1, "the rest": 4}, "shares_within_0.3_eV_of_the_conduction_band_bottom_percent": {"C 2p": 46, "N 2p": 39, "Cu 3d": 8, "H 1s": 2, "Br 4p": 2, "the rest": 3}, "shares_of_the_highest_filled_state_percent": {"Cu 3d": 64, "Br 4p": 22, "N 2p": 6, "C 2p": 2, "the rest": 5}, "shares_of_the_lowest_empty_state_percent": {"C 2p": 43, "N 2p": 41, "Cu 3d": 9, "H 1s": 2, "Br 4p": 1, "the rest": 4}}, "structure": {"cell": {"a": 7.953, "b": 8.91, "c": 9.222, "alpha": 118.73, "beta": 94.11, "gamma": 101.59}, "sites": [["N", "2i", 0.22, 0.0985, 0.3853], ["N", "2i", 0.2149, 0.0666, 0.6752], ["H", "2i", 0.0243, 0.3962, 0.5564], ["H", "2i", 0.02, 0.3722, 0.8021], ["H", "2i", 0.1694, 0.3819, 0.4158], ["H", "2i", 0.1491, 0.3202, 0.9278], ["H", "2i", 0.2477, 0.5036, 0.6382], ["H", "2i", 0.2448, 0.477, 0.8698], ["H", "2i", 0.3338, 0.8553, 0.1448], ["H", "2i", 0.3086, 0.7908, 0.6493], ["H", "2i", 0.4198, 0.6062, 0.1519], ["H", "2i", 0.4051, 0.5722, 0.4013], ["Cu", "2i", 0.1898, 0.1039, 0.1759], ["Cu", "2i", 0.2183, 0.0438, 0.8733], ["C", "2i", 0.1553, 0.3845, 0.5334], ["C", "2i", 0.1471, 0.3509, 0.8268], ["C", "2i", 0.1873, 0.2228, 0.5266], ["C", "2i", 0.184, 0.2067, 0.6727], ["C", "2i", 0.266, 0.96, 0.3899], ["C", "2i", 0.2613, 0.9428, 0.5347], ["C", "2i", 0.3241, 0.8369, 0.2522], ["C", "2i", 0.3102, 0.8004, 0.5363], ["C", "2i", 0.3727, 0.6996, 0.2572], ["C", "2i", 0.3648, 0.6806, 0.3995], ["Br", "2i", 0.064, 0.7937, 0.8921], ["Br", "2i", 0.449, 0.2459, 0.1146]], "relaxed_in": "r²SCAN+rVV10", "starting_structure": "a measured one from the Crystallography Open Database"}, "ground_state": {"method": "r²SCAN+rVV10", "program": "our DFT code", "energy_above_hull_meV_per_atom": 198, "magnetic_order": "none"}, "notes_on_the_results": {"notes": ["The remaining notes are on the crystal's structure and ground state.", "Its volume ends 5% smaller than in the measured structure from which it began. The calculation leaves out thermal and zero-point expansion."]}, "run_times": {"this_property": ["Our DFT code, r²SCAN+rVV10 single point with density of states (52 atoms, 4×4×4 k-mesh, 448-point k-mesh for the density of states): 3.3 min on 16 vCPUs (AMD EPYC)."]}}